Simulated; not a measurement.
{"formula": "Ba8PtAg2In", "space_group": "P2/m", "property": "Bader charges", "method": {"name": "r²SCAN, with Bader's analysis of the density", "program": "our DFT code", "known_error": "In our tests on over 100 crystals, our DFT code's and VASP's mean charges of an element differed by 0.01 e in the median, and by about 0.3 e at most, in perchlorates, where our DFT code's match a calculation with all the electrons."}, "notes": ["Sites are numbered by element in the order of the structure's list, and are given only where an element's atoms differ by 0.05 e or more.", "A Bader charge is not an oxidation state: in a salt it's usually smaller, and in an alloy it also counts how the atoms share the space.", "Our own script averages the atoms' charges, and gives any maximum of the density on a bond between two like atoms of a non-metal or metalloid to those atoms.", "Electrons between the atoms, as in an electride, count as an atom's unless the density has a maximum there.", "The values leave out spin–orbit coupling."], "values": {"mean_charges_e": {"Ba": 0.93, "Pt": -1.99, "Ag": -1.64, "In": -2.13}, "charges_of_unlike_sites_e": {"Ba1": 0.75, "Ba2": 1.04, "Ba3": 0.96}, "mean_basin_volumes_Å3": {"Ba": 46.4, "Pt": 49.9, "Ag": 59.5, "In": 81.2}}, "structure": {"cell": {"a": 7.79, "b": 10.016, "c": 7.966, "beta": 91.08}, "sites": [["Ba", "2m", 0.2629, 0, 0.691], ["Ba", "2n", 0.2761, 0.5, 0.6661], ["Ba", "4o", 0.2172, 0.2247, 0.1731], ["Pt", "1a", 0, 0, 0], ["Ag", "2l", 0.5, 0.2427, 0.5], ["In", "1b", 0, 0.5, 0]], "relaxed_in": "r²SCAN", "starting_structure": "a calculated one from the Alexandria database"}, "ground_state": {"method": "r²SCAN", "program": "our DFT code", "energy_above_hull_meV_per_atom": 93, "magnetic_order": "none"}, "run_times": {"this_property": ["Our DFT code, r²SCAN single point with Bader charges (12 atoms, 150 k-points): 31 s on 16 vCPUs (Intel Xeon)."]}}